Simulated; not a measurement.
{"material": "amorphous ZrSiO₄", "defect": "interstitial Na", "method": "These results are calculated by density functional theory, in the hybrid HSE06 unless a key names another functional. The film is modelled by 6 periodic cells, with no surface, which were chosen from 8 for a low energy, a wide gap and few dangling bonds. First the learned potential PET-MAD-S 1.6 quenched them from the melt at about 70 K/ps, with springs to keep hot anions from pairing. r²SCAN then aged each by keeping whichever of over 100 local disturbances lowered it, and r²SCAN+rVV10 relaxed it to zero stress. Plain r²SCAN then relaxed its atoms once more. Each site is a random hollow of a cell. The film only relaxes about the defect, and isn't melted or annealed with it, so an impurity that was there during growth may be bonded otherwise. The search can move the defect by a bond or more, and to another place at each charge. Our plane-wave PAW DFT code relaxed each charge at fixed volume and spin, first in r²SCAN (500 eV) from distorted starts and from the neighbouring charges' structures, and then in HSE06 (450 eV) from the best of those, at Γ. Spin–orbit coupling and zero-point motion are left out. Charged cells have Kumagai and Oba's correction, and vertical levels that of Gake et al., both in our own code, with the film's dielectric constants from perturbation theory in r²SCAN, at Γ in one to three of its cells.", "known_error": "In our tests, mostly on vacancies, H and main-group guests in oxides and nitrides, a site's thermodynamic level in HSE06 moved by 0.05 eV in VASP at the same structures (root mean square), by 0.2 in a cell four times as large, and by 0.2 with 60% more starts, which moved a mean of six sites by 0.1. Most hardly moved, and a few by 1 eV or more. Those starts moved HSE06's vertical levels by 0.4 eV, and formation energies in both HSE06 and r²SCAN by 0.2, apart from two sites in Si₃N₄. Where we compared them, HSE06's gaps of such cells lay from about 1.5 eV under measured ones (SiO₂ and AlN) to about 1 over (Nb₂O₅), so whether a level near an edge is in a real film's gap isn't settled.", "check_against_measurements": "In HSE06, eleven vertical levels in amorphous oxides were 0.9 eV from measured absorption, photoemission and detrapping energies (root mean square), which misses our bar of 0.6, though an absorption also has the attraction that these leave out. The error in a change was 1.2 eV, against 2.1 for predicting none. HSE06's thermodynamic levels in two silicate glasses failed against redox potentials in melts: under 80% of pairs were in order, and changes were worse than predicting none. A melt compensates each charge and these cells don't, and the errors follow the defect's charge, by about 1 eV for each unit.", "definitions": "A level is the Fermi level at which two relaxed charges are equal in energy, whatever barrier lies between them. A vertical level keeps the atoms of its first charge, and has no attraction between electron and hole. Each method's edges are its own highest filled and lowest empty levels of the same cell with nothing added. They can be tail states, and they and the film's own traps can lie on the miscoordinated atoms that a fast quench leaves. U is the level at which a charge gains an electron less that at which it loses one. It is given only at sites where every carrier is on or beside the defect, and the spin on the Na changes in both steps with no bond between anions made or broken, so its mean needn't be the difference of the mean levels. A carrier counts as spread if under about half of it lies in a sphere of 15 atoms' volume. So small a cell can't hold a shallow, hydrogen-like state. A state with no unpaired electron is spin-restricted. Each method has its own state of each charge, which is the lowest that it found, except that one with a spread carrier has to be 0.7 eV lower to count, and one with a carrier trapped elsewhere 0.5 eV. Charges that weren't tried can be lower, as the film itself can trap further carriers. A bond is any contact within 0.45 Å of the covalent radii's sum that no third atom bridges at over 80°. Formation energies have the Fermi level at the method's own valence edge, and exchange atoms with bcc Na. They leave out what the glass itself gained, where undoing the defect shows a gain. If the Na held all the change, its formal valence would be the charge. An atom's spin or share is that in its Voronoi cell.", "charges_tried": ["+1", "0"], "site": "5 of 6", "place_angstrom": [5.49, 2.11, 10.99], "the_host_cells_atoms_by_number_of_bonds_in_r2scan": {"O": {"2": 34, "3": 36, "4": 2}, "Si": {"4": 16, "5": 2}, "Zr": {"5": 5, "6": 8, "7": 3, "8": 2}}, "structure_before_relaxing_made_from_the_r2scan_host": {"lattice_angstrom": [[11.803, -0.205, 0.02], [-0.202, 11.29, 0.054], [0.018, 0.055, 11.088]], "positions_angstrom": {"O1": [4.84, 5.66, 4.87], "O2": [3.04, 10.7, 7.77], "O3": [6.92, 8.67, 2.44], "O4": [7.75, 3.06, 1.81], "O5": [8.9, 2.7, 4.24], "O6": [6.62, 10.91, 5.34], "O7": [11.42, 4.5, 10.16], "O8": [1.6, 6.0, 0.35], "O9": [10.36, 0.57, 4.8], "O10": [9.71, 6.46, 0.41], "O11": [6.8, 9.79, 11.01], "O12": [1.65, 3.48, 7.23], "O13": [2.8, 0.0, 2.19], "O14": [5.56, 0.78, 7.35], "O15": [2.53, 6.04, 6.78], "O16": [4.6, 2.65, 2.06], "O17": [0.1, 8.46, 0.09], "O18": [9.66, 9.51, 0.78], "O19": [3.45, 1.85, 8.62], "O20": [-0.08, 5.3, 6.83], "O21": [6.94, 4.26, 6.98], "O22": [9.38, 7.53, 2.69], "O23": [0.31, 4.27, 1.89], "O24": [11.56, 6.36, 2.24], "O25": [3.39, 4.48, 8.83], "O26": [10.3, 9.24, 7.21], "O27": [2.0, 6.81, 2.85], "O28": [7.68, 6.57, 7.93], "O29": [9.44, 4.84, 2.73], "O30": [5.14, 10.77, 2.9], "O31": [6.4, 9.01, 8.49], "O32": [1.45, 2.07, 1.13], "O33": [4.17, 3.37, 6.58], "O34": [1.29, 8.64, 7.42], "O35": [7.67, 7.07, 4.68], "O36": [1.55, 6.72, 8.95], "O37": [10.91, 10.2, 9.64], "O38": [3.96, 11.21, 5.28], "O39": [0.97, 7.35, 5.25], "O40": [2.26, 9.11, 3.93], "O41": [5.67, 1.91, 4.82], "O42": [4.54, 7.78, 3.48], "O43": [0.74, 11.01, 5.52], "O44": [7.66, 1.37, 10.82], "O45": [4.85, 11.05, 9.63], "O46": [0.52, 0.98, 3.12], "O47": [11.47, 2.11, 9.38], "O48": [3.8, 9.2, 0.56], "O49": [2.64, 4.49, 2.29], "O50": [7.05, 4.51, 3.92], "O51": [8.62, 11.03, 8.54], "O52": [10.36, 7.45, 4.99], "O53": [7.32, 6.33, 1.58], "O54": [0.27, 10.95, 0.82], "O55": [6.78, 4.69, 9.61], "O56": [3.39, 8.17, 6.28], "O57": [9.96, 2.01, 0.9], "O58": [9.12, 4.36, 8.5], "O59": [11.32, 9.68, 3.53], "O60": [10.05, 2.44, 6.69], "O61": [8.86, 8.61, 9.33], "O62": [8.16, 0.5, 2.21], "O63": [6.96, 7.34, 10.33], "O64": [5.2, 5.21, 2.16], "O65": [3.73, 7.69, 8.8], "O66": [4.67, 6.9, 11.0], "O67": [8.72, 9.48, 4.32], "O68": [11.48, 2.94, 4.62], "O69": [10.67, 6.86, 8.58], "O70": [4.23, 4.42, 11.19], "O71": [2.75, 2.14, 4.15], "O72": [1.81, 4.79, 4.79], "Si73": [9.73, 9.84, 8.59], "Si74": [7.65, 4.94, 8.26], "Si75": [3.2, 3.25, 7.83], "Si76": [4.25, 0.46, 8.34], "Si77": [2.5, 7.51, 7.68], "Si78": [9.95, 6.15, 1.97], "Si79": [5.6, 0.52, 5.74], "Si80": [1.34, 0.57, 1.73], "Si81": [8.29, 3.77, 3.19], "Si82": [4.1, 4.13, 1.69], "Si83": [11.12, 9.65, 0.08], "Si84": [11.67, -0.24, 4.31], "Si85": [10.16, 2.16, 5.12], "Si86": [7.5, 7.87, 8.85], "Si87": [8.97, 7.92, 4.28], "Si88": [8.39, 1.69, 1.14], "Si89": [1.3, 5.62, 1.9], "Si90": [1.41, 4.88, 6.36], "Zr91": [2.38, 10.02, 6.02], "Zr92": [6.99, 11.2, 9.65], "Zr93": [3.08, 6.81, 4.72], "Zr94": [0.36, 8.09, 3.58], "Zr95": [11.3, 7.53, 6.87], "Zr96": [6.24, 6.6, 3.38], "Zr97": [5.0, 8.76, 10.14], "Zr98": [8.11, 8.26, 0.83], "Zr99": [10.86, 3.55, 8.13], "Zr100": [7.22, 10.44, 3.47], "Zr101": [1.23, 3.14, 3.44], "Zr102": [3.76, 9.4, 2.48], "Zr103": [5.73, 3.96, 5.52], "Zr104": [11.62, 2.78, 11.2], "Zr105": [4.21, 1.22, 3.32], "Zr106": [3.13, 5.95, 10.06], "Zr107": [11.59, 6.54, 10.23], "Zr108": [6.14, 5.48, 0.19], "Na109": [5.49, 2.11, 10.99]}}, "gap_in_hse06_ev": 5.63, "gap_in_r2scan_ev": 4.43, "levels": [{"charges": "+1/0", "above_valence_edge_in_hse06_ev": 4.73, "below_conduction_edge_in_hse06_ev": 0.9, "above_valence_edge_in_r2scan_ev": 3.94, "notes_on_hse06": ["Here a carrier lies mainly on the film's atoms beyond the defect's first neighbours at charge 0, in a trap that the film has anyway or that the defect made."]}], "gained_by_the_glass_itself_in_hse06_ev": 0.02, "states_in_hse06": [{"charge": "+1", "unpaired_electrons": 0, "lowest_of_the_charges_tried_at_fermi_levels": "below 4.73 eV", "formation_energy_in_r2scan_ev": -4.7, "correction_included_in_hse06_ev": 0.27, "bonds_of_the_added_Na": "O at 2.31, O at 2.40, O at 2.42, O at 2.45 Å", "unpaired_electrons_tried_in_either_method": [0], "starts": {"HSE06": 1, "r²SCAN": 8}, "largest_force_ev_per_angstrom": 0.009, "relaxed_positions_of_atoms_that_moved_over_0.15_angstrom": {"O32": [1.5, 1.94, 0.79], "Zr101": [1.24, 3.22, 3.56], "Na109": [3.74, 2.0, 10.89]}}, {"charge": "0", "unpaired_electrons": 1, "carriers": "some trapped elsewhere in the film", "lowest_of_the_charges_tried_at_fermi_levels": "above 4.73 eV", "formation_energy_in_r2scan_ev": -0.77, "bonds_of_the_added_Na": "O at 2.35, O at 2.50, O at 2.53, O at 2.54, O at 2.67, O at 2.73 Å", "atoms_with_most_spin": [{"atom": "Zr97", "spin": 0.54, "from_the_added_atom_angstrom": 4.9, "bonds": "O at 2.00, O at 2.16, O at 2.16, O at 2.17, O at 2.31, O at 2.33 Å"}, {"atom": "Zr92", "spin": 0.18, "from_the_added_atom_angstrom": 3.5, "bonds": "O at 1.96, O at 1.98, O at 2.04, O at 2.15, O at 2.46 Å"}], "other_minima": [{"uncorrected_energy_over_this_in_hse06_ev": 0.08, "unpaired_electrons": 1}], "unpaired_electrons_tried_in_either_method": [1], "starts": {"HSE06": 3, "r²SCAN": 24}, "largest_force_ev_per_angstrom": 0.038, "relaxed_positions_of_atoms_that_moved_over_0.15_angstrom": {"O11": [6.81, 9.64, 11.14], "O14": [5.5, 0.88, 7.22], "O16": [4.6, 2.66, 1.9], "O19": [3.57, 1.99, 8.67], "O25": [3.51, 4.58, 8.8], "O28": [7.58, 6.47, 7.99], "O31": [6.4, 8.89, 8.64], "O44": [7.48, 1.34, 10.88], "O45": [4.9, 11.26, 9.59], "O48": [3.67, 9.15, 0.67], "O55": [6.7, 4.53, 9.7], "O63": [7.33, 7.13, 10.43], "O66": [4.82, 6.95, 10.83], "Zr92": [7.03, 10.99, 9.74], "Zr97": [4.84, 8.99, 10.13], "Na109": [5.34, 2.53, 10.42]}}]}